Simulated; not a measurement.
{"formula": "BaSnS2", "space_group": "P2_1/c", "property": "relaxed structure and ground state", "method": {"name": "MS2", "program": "VASP 6.6.1", "in_general": "The crystal is relaxed with density functional theory in VASP, a plane-wave PAW code, using MS2, a meta-GGA functional, with spin. DFT starts from a learned potential's guess (PET-MAD or PET-OMat) where that lies near the starting structure, and from the starting structure too where the guess goes far. A few collinear magnetic orders are tried wherever a moment survives, and the relaxation keeps the starting symmetry unless such an order lowers it. All this is at 0 K, for perfectly ordered crystals, without zero-point energy, spin–orbit coupling, a Hubbard U or long-range dispersion forces. VASP gives the energies, forces and stresses, and our own optimiser moves the atoms and the cell, with the stress corrected for the finite cutoff. In our tests, runs on one structure settled in states up to 0.17 eV per atom apart, and volumes were up to 8% too small."}, "structure": {"cell": {"a": 6.09, "b": 12.264, "c": 6.28, "beta": 96.29}, "sites": [["Ba", "4e", 0.0574, 0.1206, 0.2577], ["Sn", "4e", 0.4595, 0.631, 0.7046], ["S", "4e", 0.1219, 0.1241, 0.7649], ["S", "4e", 0.4304, 0.6631, 0.1113]], "relaxed_in": "MS2", "starting_structure": "a measured one from the Crystallography Open Database", "before_relaxation": {"space_group": "P2_1/c", "cell": {"a": 6.085, "b": 12.14, "c": 6.236, "beta": 97.06}, "sites": [["Ba", "4e", 0.0567, 0.1204, 0.2589], ["Sn", "4e", 0.4588, 0.6307, 0.6982], ["S", "4e", 0.1249, 0.1239, 0.7668], ["S", "4e", 0.4301, 0.6619, 0.1084]]}}, "values": {"volume_Å3_per_atom": 29.14, "density_g_per_cm3": 4.56, "formation_energy_eV_per_atom": -1.415, "band_gap_eV": 1.82, "least_direct_gap_eV": 1.95, "magnetic_order": "none"}, "measured": ["Measured at an unlisted temperature: a = 6.085 Å, b = 12.140 Å, c = 6.236 Å and β = 97.06° (Iglesias and Steinfink, Acta Crystallographica B 29, 1480, 1973; COD 2106986). The relaxed volume is 2.0% larger. In the measured cell, the relaxed fractional coordinates put every atom within 0.04 Å of its measured place."], "notes_on_the_results": {"notes": ["Relaxed BaSnS₂: space group P2_1/c, 16 atoms in the primitive cell, 29.14 Å³ per atom, 4.56 g/cm³", "Neighbours: Ba has 6 S at 3.16 to 3.21 Å. Sn has 3 S (1 at 2.54, 1 at 2.59 and 1 at 2.61 Å) [SnS₃ trigonal pyramid]. S1 has 1 Sn at 2.54 Å and 4 Ba (2 at 3.16, 1 at 3.17 and 1 at 3.19 Å). S2 has 2 Sn at 2.59 and 2.61 Å (111° apart) and 2 Ba at 3.18 and 3.21 Å. The shortest Ba–Sn distance is 3.98 Å.", "Formation energy: −1.415 eV per atom, from bcc Ba (space group Im-3m), white Sn (space group I4_1/amd; MS2 puts this form 43 meV per atom lower than grey Sn) and orthorhombic S₈ (space group Fddd).", "Magnetism: no moments survive from a start with parallel spins.", "Band gap (MS2): 1.82 eV, indirect, from a point near k = (0.48, 0, −0.33) to the zone-boundary point k = (0.5, 0, 0). The least direct gap is 1.95 eV, at the zone-boundary point k = (0.5, 0, 0). Here k is in the reciprocal axes of the conventional cell."]}, "run_times": {"this_calculation": ["VASP, MS2 single point (16 atoms, 12 k-points, spin-polarised, light settings): 11 min on 4 vCPUs (Intel Xeon).", "VASP, MS2 single point (16 atoms, 48 k-points): 5.0 min on 16 vCPUs (AMD EPYC).", "The learned potential PET-OMat, finite-difference Hessian to precondition DFT's relaxation (16 atoms): 10 s on 4 vCPUs (AMD EPYC).", "VASP, MS2 relaxation (16 atoms, 12 k-points, 6 steps): 7.1 min on 16 vCPUs (AMD EPYC).", "VASP, MS2 single point with band energies (16 atoms, 18 k-points, bands at 134 k-points): 14 min on 16 vCPUs (AMD EPYC).", "Together these used 7.8 vCPU-hours."]}}